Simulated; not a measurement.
{"film": "amorphous HfAl₂O₅", "guest": "Os", "method": "Plane-wave PAW DFT in our DFT code, at Γ, in fixed periodic cells with one added atom of the guest. Many starts were proposed by a learned potential, and r²SCAN found every structure here, with a cutoff of 330 eV, coarse grids and a held total spin. Energies are single points at those structures, with a free spin and the program's search for lower electronic states, in r²SCAN, r²SCAN+rVV10 and PBEsol at 570 eV, and in HSE06 and DD-PBE0 at 510 eV. (The cutoffs are smooth, and the program's warnings quote their upper ends, 10% higher.) Another method may prefer another site, spin or path than r²SCAN's. DD-PBE0 is PBE0 with 1/ε∞ of exact exchange, here 0.3. A full shell with a wide gap was tested for a magnetic state only in r²SCAN. There is no spin–orbit coupling, and no thermal or zero-point term. A cell's highest filled and lowest empty Kohn–Sham levels are given where they lie at the guest, shifted for its images, which can put them outside the gap.", "cells": "The film is modelled by 6 periodic cells, with no surface, which were chosen from 8 for a low energy and a wide gap. First the learned potential PET-MAD-S 1.6 quenched them from the melt at a median rate of about 70 K/ps, with springs to keep hot anions from pairing. r²SCAN, in an earlier build of our DFT code, then aged each by keeping whichever of over 100 local disturbances lowered it, and r²SCAN+rVV10 relaxed it to zero stress. This record uses 2 of them.", "check_against_measurements": "We found no measured energy of solution or charge level to check these against. Ten ions' bonds in silica, two silicate glasses and As₂Se₃ were a mean of 3.7% from those in X-ray absorption, and mostly too long, which missed our mark of 3%. The measured ions have compensating charges nearby, which these lack, and six are in a glass of another composition.", "known_errors": "Cells scatter by a median 0.14 eV, and in 10 trials another seed's first search moved the stablest energy by a mean of 0.15 eV (each about 6% of a typical one), and at worst by 0.65 eV. In cells four times as large, 9 energies at charge +1 moved by a mean of 0.02 eV (about 1%), 16 at +2 by 0.10 eV (2%), and 10 at higher charges by 0.25 eV (5%), and at worst by 0.53 eV. About a tenth of charged sites have a potential that is centred away from the guest, and can be further off. VASP's r²SCAN, at the same structures, differed from 21 energies of solution by a mean of 0.04 eV (1.5%). A search twice as hard found a site over 0.1 eV lower for 16 of 81 charges, and ended that much higher for 3. Real films have rarer and deeper sites, and other defects, than a few small cells do, and their density may differ.", "film_alone": {"atoms_in_a_cell": {"Al": 28, "Hf": 14, "O": 70}, "density_g_per_cm3": 5.83, "r²SCAN_permittivity_at_Γ_as_a_median_of_three_cells": {"static": 13.56, "optical": 3.38}, "gap_at_Γ_eV": {"r²SCAN": 4.77, "r²SCAN+rVV10": 4.72, "PBEsol": 4.12, "HSE06": 5.89, "DD-PBE0": 7.15}}, "definitions": "An energy of solution is that of moving one atom from its own crystal (hcp Os, relaxed in each semilocal method on a dense mesh), or from the vacuum, to the lowest site found in a cell. Any electrons go to or from the middle of that method's gap. A real contact sets another Fermi level, and each eV higher adds the charge × 1 eV, so a negative energy needn't mean that the metal dissolves. A charge is the whole cell's, and needn't be the guest's oxidation state. Its images are corrected by Kumagai and Oba's scheme. Charges from −1 to +4 were tried. A learned potential relaxed over 100 starts in a cell, in its voids and its bonds, and at each charge r²SCAN relaxed the lowest few and some others. In cell 1 r²SCAN also started from low sites found there for Pt, Co and Ag. In cell 2 r²SCAN also started from low sites found there for Ni, Hf and Ru. The guest replaces no atom, so a slow reaction with the film could end lower. A charge has values only if r²SCAN leaves no loose electron, hole or spin in the film in at least half of the cells, though the film's own bonds may take up or give a pair of electrons. A level under 0 or over the gap lies in a band. Two of the film's atoms count as bonded up to 0.33 Å over their covalent radii's sum, unless both are Si, Ge, B or P and they share two or more N, O or C neighbours. A bond is listed as broken or made only if their distance also changes by over 0.5 Å, and a metal's contacts with metals, Si or Ge aren't listed.", "stablest_charge_at_mid-gap": {"r²SCAN": "+2", "r²SCAN+rVV10": "+2", "HSE06": "+2", "DD-PBE0": "+3"}, "its_mean_energy_of_solution_eV": {"from_its_crystal": {"r²SCAN": 3.4, "r²SCAN+rVV10": 3.27, "PBEsol": 3.6}, "from_the_free_atom": {"r²SCAN": -4.69, "r²SCAN+rVV10": -5.29, "PBEsol": -5.86, "HSE06": -4.61, "DD-PBE0": -4.74}}, "references'_moments_μB": {"the_free_atom": 4.0}, "mean_charge_levels_over_the_valence_edge_eV": {"r²SCAN": {"+4/+3": 1.97, "+3/+2": 1.98, "+2/+1": 2.42, "+1/0": 2.73, "0/−1": 3.96}, "r²SCAN+rVV10": {"+4/+2": 1.96, "+2/+1": 2.42, "+1/0": 2.72, "0/−1": 3.97}, "PBEsol": {"+4/+3": 1.59, "+3/+2": 1.8, "+2/+1": 2.02, "+1/0": 2.15, "0/−1": 3.82}, "HSE06": {"+4/+3": 2.72, "+3/+2": 2.89, "+2/+1": 3.26, "+1/0": 3.63, "0/−1": 4.83}, "DD-PBE0": {"+4/+3": 3.44, "+3/+2": 3.62, "+2/+1": 4.0, "+1/0": 4.42, "0/−1": 5.53}}, "methods_agree_on": {"the_stablest_charge": false, "the_sign_from_its_crystal": true, "the_sign_from_the_free_atom": true}, "by_charge": {"−1": {"mean_from_its_crystal_eV": {"r²SCAN": 5.36, "r²SCAN+rVV10": 5.29, "PBEsol": 5.45}, "mean_from_the_free_atom_eV": {"r²SCAN": -2.73, "r²SCAN+rVV10": -3.28, "PBEsol": -4.02, "HSE06": -1.72, "DD-PBE0": -1.47}, "r²SCAN_lowest_sites": {"cell 1": {"from_its_crystal_eV": 5.95, "charge_correction_in_that_eV": 0.13, "film's_bonds_changed": {"broken": {"Hf–O": 2}, "made": {"Al–O": 1, "Hf–O": 1}}, "neighbours_Å": "O 2.10, O 2.19, O 2.32, Hf 2.55, Hf 2.74", "guest's_Bader_charge_e": -0.13, "cell's_moment_μB": 1.0, "guest's_Hirshfeld_moment_μB": 0.7, "highest_filled_level": {"over_the_film's_valence_edge_eV": 2.59, "share_on_the_guest": 0.54}, "lowest_empty_level": {"over_the_film's_valence_edge_eV": 4.14, "share_on_the_guest": 0.44}, "atoms_within_3.6_Å_of_the_guest_xyz": "O 1.68 1.07 -0.68; O -1.73 -1.12 0.74; O -0.89 1.69 -1.32; Hf 1.36 0.13 2.15; Hf 1.40 -2.16 -0.93; O 0.79 -2.36 1.16; Hf -1.93 0.41 2.08; O -0.05 -1.71 -2.41; Al 0.85 2.04 -2.04; Al -2.63 1.28 -1.43; O -2.86 1.51 0.50; O -0.29 0.59 3.24; Al -0.83 -3.12 1.10; O 0.84 0.81 -3.29; Al -2.97 -1.83 -0.46; O 3.20 -1.48 -0.22"}, "cell 2": {"from_its_crystal_eV": 4.76, "charge_correction_in_that_eV": 0.16, "film's_bonds_changed": {"broken": {"Al–O": 9, "Hf–O": 8}, "made": {"Al–O": 12, "Hf–O": 6}}, "neighbours_Å": "O 2.05, O 2.11, O 2.50, Hf 2.56", "guest's_Bader_charge_e": -0.25, "cell's_moment_μB": 1.0, "guest's_Hirshfeld_moment_μB": 0.85, "highest_filled_level": {"over_the_film's_valence_edge_eV": 2.76, "share_on_the_guest": 0.67}, "lowest_empty_level": {"over_the_film's_valence_edge_eV": 4.58, "share_on_the_guest": 0.55}, "atoms_within_3.6_Å_of_the_guest_xyz": "O -0.02 -1.79 1.01; O -0.67 1.98 -0.29; O 0.24 -1.80 -1.71; Hf 2.13 0.27 1.41; Al 0.92 2.59 0.13; O -1.38 1.18 2.18; Hf 1.45 -2.60 -0.19; Hf 0.36 -0.23 -3.05; O 0.86 -0.24 2.99; O 1.58 2.34 1.71; Hf -2.60 1.98 0.84; Al -1.30 2.61 -1.86; O 2.75 -1.72 1.36; O -2.72 -1.22 -1.86; O -0.75 1.51 -3.08; O 2.21 0.62 -2.67; O -3.48 0.06 0.69"}}}, "0": {"mean_from_its_crystal_eV": {"r²SCAN": 3.78, "r²SCAN+rVV10": 3.68, "PBEsol": 3.69}, "mean_from_the_free_atom_eV": {"r²SCAN": -4.31, "r²SCAN+rVV10": -4.88, "PBEsol": -5.77, "HSE06": -3.6, "DD-PBE0": -3.43}, "r²SCAN_lowest_sites": {"cell 1": {"from_its_crystal_eV": 4.38, "film's_bonds_changed": {"broken": {"Hf–O": 1}, "made": {"Al–O": 1}}, "neighbours_Å": "O 2.13, O 2.13, O 2.17, O 2.18, Hf 2.53", "guest's_Bader_charge_e": 0.27, "cell's_moment_μB": 0, "highest_filled_level": {"over_the_film's_valence_edge_eV": 1.92, "share_on_the_guest": 0.68}, "atoms_within_3.6_Å_of_the_guest_xyz": "O 1.71 1.06 -0.71; O -1.75 -1.03 0.65; O -0.82 1.61 -1.20; O 0.68 -1.99 0.59; Hf 1.22 0.77 2.07; Hf -1.95 0.61 1.94; O 0.03 -1.65 -2.53; Al 0.85 2.06 -2.08; Hf 1.63 -2.30 -1.36; Al -0.87 -2.91 0.87; Al -2.57 1.34 -1.54; O -0.45 1.64 2.83; O -2.90 1.66 0.42; Al -2.97 -1.69 -0.60; O 3.18 -1.41 -0.36; O 0.81 0.89 -3.39"}, "cell 2": {"from_its_crystal_eV": 3.18, "film's_bonds_changed": {"broken": {"Al–O": 9, "Hf–O": 8}, "made": {"Al–O": 13, "Hf–O": 6}}, "neighbours_Å": "O 2.04, O 2.08, O 2.17, O 2.23, Hf 2.54", "guest's_Bader_charge_e": 0.3, "cell's_moment_μB": 0, "highest_filled_level": {"over_the_film's_valence_edge_eV": 2.63, "share_on_the_guest": 0.68}, "atoms_within_3.6_Å_of_the_guest_xyz": "O 0.01 -1.84 0.87; O -1.01 0.81 1.63; O -0.39 2.10 -0.38; O 0.24 -1.35 -1.76; Hf 2.25 0.34 1.12; Hf 1.56 -2.42 -0.40; O 1.13 -0.25 2.79; Hf -2.33 1.99 0.47; Al 1.17 2.91 -0.23; O -3.25 0.00 0.33; O 1.79 2.44 1.31; Al -0.74 2.65 -2.08; O 2.89 -1.65 1.10; Hf 0.57 -0.21 -3.50"}}}, "+1": {"mean_from_its_crystal_eV": {"r²SCAN": 3.44, "r²SCAN+rVV10": 3.32, "PBEsol": 3.6}, "mean_from_the_free_atom_eV": {"r²SCAN": -4.65, "r²SCAN+rVV10": -5.24, "PBEsol": -5.86, "HSE06": -4.29, "DD-PBE0": -4.27}, "r²SCAN_lowest_sites": {"cell 1": {"film's_bonds_changed": {"broken": {"Al–O": 12, "Hf–O": 5}, "made": {"Al–O": 5, "Hf–O": 6}}, "neighbours_Å": "O 2.04, O 2.06, O 2.10, O 2.17, O 2.32, Al 2.50, Hf 3.40", "guest's_Bader_charge_e": 0.56, "cell's_moment_μB": 1.0, "guest's_Hirshfeld_moment_μB": 0.81, "highest_filled_level": {"over_the_film's_valence_edge_eV": 2.6, "share_on_the_guest": 0.68}, "lowest_empty_level": {"over_the_film's_valence_edge_eV": 3.87, "share_on_the_guest": 0.64}, "atoms_within_3.6_Å_of_the_guest_xyz": "O -0.52 1.91 -0.52; O 1.73 0.25 1.09; O -1.91 -0.66 -0.57; O 0.36 -2.03 0.68; O -1.44 0.20 1.82; Al -1.05 -0.59 -2.19; Al 1.37 -1.25 1.93; Hf 2.43 1.58 -0.23; Al -2.26 -1.36 1.37; O 0.38 -1.48 -2.84; O 2.95 -0.01 -1.46; Al -1.21 2.20 -2.16; O -0.50 0.90 -3.21; Hf 1.62 0.33 -2.97; O 1.43 2.91 1.16; Al -3.46 0.34 -0.54"}, "cell 2": {"from_its_crystal_eV": 2.79, "charge_correction_in_that_eV": 0.09, "film's_bonds_changed": {"broken": {"Al–O": 10, "Hf–O": 8}, "made": {"Al–O": 13, "Hf–O": 5}}, "neighbours_Å": "O 1.99, O 2.02, O 2.11, O 2.12, Hf 2.67", "guest's_Bader_charge_e": 0.69, "cell's_moment_μB": 1.0, "guest's_Hirshfeld_moment_μB": 0.85, "highest_filled_level": {"over_the_film's_valence_edge_eV": 1.81, "share_on_the_guest": 0.66}, "lowest_empty_level": {"over_the_film's_valence_edge_eV": 3.0, "share_on_the_guest": 0.66}, "atoms_within_3.6_Å_of_the_guest_xyz": "O 0.09 -1.79 0.86; O -0.93 0.79 1.61; O -0.28 2.05 -0.42; O 0.21 -1.21 -1.72; Hf 2.38 0.34 1.15; Hf 1.65 -2.38 -0.46; O 1.23 -0.26 2.75; Hf -2.27 1.96 0.43; O -3.18 -0.05 0.30; Al 1.26 2.95 -0.28; O 1.86 2.43 1.26; Al -0.66 2.65 -2.12; O 3.02 -1.62 1.03; Al -1.04 -2.61 -2.26"}}}, "+2": {"mean_from_its_crystal_eV": {"r²SCAN": 3.4, "r²SCAN+rVV10": 3.27, "PBEsol": 3.64}, "mean_from_the_free_atom_eV": {"r²SCAN": -4.69, "r²SCAN+rVV10": -5.29, "PBEsol": -5.82, "HSE06": -4.61, "DD-PBE0": -4.69}, "r²SCAN_lowest_sites": {"cell 1": {"charge_correction_in_that_eV": 0.26, "film's_bonds_changed": {"broken": {"Al–O": 12, "Hf–O": 5}, "made": {"Al–O": 6, "Hf–O": 5}}, "neighbours_Å": "O 2.02, O 2.05, O 2.05, O 2.10, O 2.32", "guest's_Bader_charge_e": 1.08, "cell's_moment_μB": 2.0, "guest's_Hirshfeld_moment_μB": 1.55, "highest_filled_level": {"over_the_film's_valence_edge_eV": 1.89, "share_on_the_guest": 0.57}, "lowest_empty_level": {"over_the_film's_valence_edge_eV": 3.09, "share_on_the_guest": 0.69}, "atoms_within_3.6_Å_of_the_guest_xyz": "O 1.68 0.34 1.07; O -0.46 1.93 -0.53; O -1.84 -0.67 -0.61; O 0.41 -1.95 0.68; O -1.43 0.27 1.81; Al 1.42 -1.18 1.94; Al -1.30 -0.34 -2.33; Al -2.24 -1.31 1.44; O 0.26 -1.31 -2.67; Hf 2.48 1.67 -0.28; O 2.90 -0.01 -1.43; Al -1.11 2.30 -2.18; O -0.40 1.01 -3.25; Hf 1.66 0.36 -3.01; Al -3.41 0.34 -0.53; O 1.48 2.97 1.16; O -2.61 1.25 -2.01"}, "cell 2": {"from_its_crystal_eV": 3.19, "charge_correction_in_that_eV": 0.41, "film's_bonds_changed": {"broken": {"Al–O": 10, "Hf–O": 8}, "made": {"Al–O": 13, "Hf–O": 5}}, "neighbours_Å": "O 1.96, O 1.99, O 2.02, O 2.10, Hf 2.93", "guest's_Bader_charge_e": 1.08, "cell's_moment_μB": 2.0, "guest's_Hirshfeld_moment_μB": 1.57, "highest_filled_level": {"over_the_film's_valence_edge_eV": 1.24, "share_on_the_guest": 0.58}, "lowest_empty_level": {"over_the_film's_valence_edge_eV": 2.25, "share_on_the_guest": 0.67}, "atoms_within_3.6_Å_of_the_guest_xyz": "O 0.16 -1.77 0.83; O -0.89 0.79 1.59; O 0.25 -1.06 -1.70; O -0.19 2.04 -0.45; Hf 2.64 0.42 1.20; O 1.30 -0.19 2.63; Hf 1.76 -2.35 -0.47; Hf -2.20 2.00 0.39; O -3.12 -0.01 0.27; Al 1.33 2.99 -0.29; O 1.94 2.45 1.24; Al -0.57 2.70 -2.15; Al -0.96 -2.56 -2.27; O -2.24 2.24 -1.70"}}}, "+3": {"mean_from_its_crystal_eV": {"r²SCAN": 3.81, "r²SCAN+rVV10": 3.68, "PBEsol": 3.91}, "mean_from_the_free_atom_eV": {"r²SCAN": -4.28, "r²SCAN+rVV10": -4.88, "PBEsol": -5.55, "HSE06": -4.56, "DD-PBE0": -4.74}, "r²SCAN_lowest_sites": {"cell 1": {"charge_correction_in_that_eV": 0.75, "film's_bonds_changed": {"broken": {"Al–O": 12, "Hf–O": 5}, "made": {"Al–O": 6, "Hf–O": 5}}, "neighbours_Å": "O 2.03, O 2.04, O 2.04, O 2.10, O 2.10, O 2.39", "guest's_Bader_charge_e": 1.49, "cell's_moment_μB": 1.0, "guest's_Hirshfeld_moment_μB": 0.78, "highest_filled_level": {"over_the_film's_valence_edge_eV": 1.27, "share_on_the_guest": 0.6}, "lowest_empty_level": {"over_the_film's_valence_edge_eV": 2.49, "share_on_the_guest": 0.67}, "atoms_within_3.6_Å_of_the_guest_xyz": "O -1.87 -0.57 -0.55; O 1.69 0.44 1.04; O -1.07 0.40 1.69; O 0.44 -1.88 0.83; O -0.28 2.01 -0.53; O 0.33 -0.98 -2.15; Al -1.34 -0.11 -2.27; Al 1.48 -1.02 2.02; Al -2.14 -1.16 1.50; Hf 2.56 1.84 -0.20; O 2.96 0.16 -1.35; Al -0.98 2.46 -2.15; O -0.32 1.15 -3.23; Al -3.38 0.51 -0.43; O -2.51 1.41 -1.95; Hf 1.78 0.55 -2.98"}, "cell 2": {"from_its_crystal_eV": 3.97, "charge_correction_in_that_eV": 0.84, "film's_bonds_changed": {"broken": {"Al–O": 1, "Hf–O": 4}, "made": {"Al–O": 2, "Hf–O": 3}}, "neighbours_Å": "O 1.97, O 2.03, O 2.03, O 2.11, O 2.17, O 2.21, Hf 2.60", "guest's_Bader_charge_e": 1.53, "cell's_moment_μB": 1.0, "guest's_Hirshfeld_moment_μB": 0.74, "highest_filled_level": {"over_the_film's_valence_edge_eV": 1.06, "share_on_the_guest": 0.62}, "lowest_empty_level": {"over_the_film's_valence_edge_eV": 2.22, "share_on_the_guest": 0.65}, "atoms_within_3.6_Å_of_the_guest_xyz": "O 1.52 1.12 0.54; O 1.38 -0.85 -1.23; O -1.49 0.54 1.28; O 0.59 -0.78 1.87; O -1.60 -1.26 -0.77; O -0.75 0.83 -1.90; Hf 1.27 -2.22 0.47; Al -2.49 -1.08 0.88; Al 0.84 -0.12 -2.85; Al -1.94 -0.66 -2.53; Al -0.73 -0.38 3.18; Al -2.03 2.20 1.35; Al -1.85 2.24 -1.59; Hf 3.17 0.77 -0.78; O -1.43 3.06 -0.06; Hf 2.41 0.38 2.36; O 2.02 1.22 -2.44; O 3.05 -1.11 1.12; O -0.28 -3.46 0.07; O -1.81 -1.64 2.47; O -0.40 -1.45 -3.23"}}}, "+4": {"mean_from_its_crystal_eV": {"r²SCAN": 4.22, "r²SCAN+rVV10": 4.08, "PBEsol": 4.38}, "mean_from_the_free_atom_eV": {"r²SCAN": -3.86, "r²SCAN+rVV10": -4.48, "PBEsol": -5.09, "HSE06": -4.34, "DD-PBE0": -4.6}, "r²SCAN_lowest_sites": {"cell 1": {"charge_correction_in_that_eV": 1.33, "film's_bonds_changed": {"broken": {"Al–O": 12, "Hf–O": 6}, "made": {"Al–O": 8, "Hf–O": 6}}, "neighbours_Å": "O 2.01, O 2.02, O 2.02, O 2.03, O 2.04, O 2.05", "guest's_Bader_charge_e": 1.94, "cell's_moment_μB": 2.0, "guest's_Hirshfeld_moment_μB": 1.41, "highest_filled_level": {"over_the_film's_valence_edge_eV": 0.92, "share_on_the_guest": 0.55}, "lowest_empty_level": {"over_the_film's_valence_edge_eV": 1.9, "share_on_the_guest": 0.62}, "atoms_within_3.6_Å_of_the_guest_xyz": "O -1.09 0.32 1.66; O 1.71 0.39 0.99; O -0.25 1.89 -0.67; O 0.45 -0.67 -1.86; O -1.84 -0.59 -0.63; O 0.40 -1.87 0.75; Al -1.30 -0.19 -2.35; Al 1.50 -1.10 1.95; Al -2.17 -1.23 1.45; Hf 2.63 1.80 -0.28; O 2.99 0.16 -1.45; Al -3.35 0.45 -0.52; Al -0.99 2.37 -2.30; O -2.50 1.35 -2.04; O -0.31 1.06 -3.38"}, "cell 2": {"from_its_crystal_eV": 4.4, "charge_correction_in_that_eV": 1.34, "film's_bonds_changed": {"broken": {"Al–O": 12, "Hf–O": 15}, "made": {"Al–O": 8, "Hf–O": 13}}, "neighbours_Å": "O 1.94, O 1.99, O 1.99, O 1.99, O 2.01, O 2.26", "guest's_Bader_charge_e": 1.99, "cell's_moment_μB": 2.0, "guest's_Hirshfeld_moment_μB": 1.44, "highest_filled_level": {"over_the_film's_valence_edge_eV": 1.09, "share_on_the_guest": 0.62}, "lowest_empty_level": {"over_the_film's_valence_edge_eV": 1.98, "share_on_the_guest": 0.64}, "atoms_within_3.6_Å_of_the_guest_xyz": "O -1.86 -0.43 0.33; O 1.86 0.68 -0.18; O -0.40 1.42 1.34; O -0.76 1.09 -1.49; O 0.04 -1.58 -1.24; O -0.04 -1.19 1.92; Al -1.44 0.15 2.12; Al 2.34 0.29 -1.80; Hf -1.84 -2.19 -0.91; Al -1.00 2.98 0.82; O 2.42 0.47 2.32; O 2.41 -1.44 -2.07; Al -0.23 1.72 -3.09; O -2.67 -0.90 -2.15; Hf -2.92 1.15 -1.67; O 1.48 1.04 -3.07"}}}}, "run_times": ["the guest's starting places, by geometry alone, 2 runs: 5 to 7 s each on 4 vCPUs (AMD EPYC 9755).", "relaxations with a learned potential, and not DFT, 24 runs (113 atoms): 4 to 17 s each on one shared H100.", "relaxations at each charge, in r²SCAN at the searches' cutoff, in our DFT code, 2 runs (113 atoms): 384 to 416 s each on one H100.", "relaxations at each charge, in r²SCAN at the searches' cutoff, in our DFT code, 13 runs (113 atoms): 833 to 2,952 s each on 4 vCPUs (AMD EPYC 9755).", "relaxations of the film with the guest taken out, in r²SCAN at the searches' cutoff, in our DFT code, 12 runs (112 atoms): 145 to 1,021 s each on 4 vCPUs (AMD EPYC 9755).", "single points in r²SCAN, with the search for lower states, in our DFT code, 12 runs (112 atoms): 66 to 631 s each on 8 vCPUs (AMD EPYC 9755).", "single points in r²SCAN, then r²SCAN+rVV10, then PBEsol, with the search for lower states, in our DFT code, 14 runs (112 to 113 atoms): 82 to 809 s each on 8 vCPUs (AMD EPYC, AMD EPYC 9755).", "single points in HSE06, then DD-PBE0, with the search for lower states, in our DFT code, 2 runs (112 atoms): 20 to 22 s each on one H200.", "single points in HSE06, then DD-PBE0, with the search for lower states, in our DFT code, 12 runs (113 atoms): 30 to 77 s each on one H100.", "the free atom in r²SCAN, in our DFT code (1 atoms): 30 s on 8 vCPUs (AMD EPYC).", "the free atom in r²SCAN+rVV10, in our DFT code (1 atoms): 38 s on 8 vCPUs (AMD EPYC).", "the free atom in PBEsol, in our DFT code (1 atoms): 22 s on 8 vCPUs (AMD EPYC).", "the free atom in HSE06, in our DFT code (1 atoms): 49 s on 8 vCPUs (AMD EPYC).", "the free atom in DD-PBE0, in our DFT code (1 atoms): 84 s on 8 vCPUs (AMD EPYC 9755).", "the guest's own crystal, relaxed in r²SCAN, in our DFT code (2 atoms): 19 s on 8 vCPUs (AMD EPYC).", "the guest's own crystal, relaxed in r²SCAN+rVV10, in our DFT code (2 atoms): 22 s on 8 vCPUs (AMD EPYC).", "the guest's own crystal, relaxed in PBEsol, in our DFT code (2 atoms): 13 s on 8 vCPUs (AMD EPYC)."]}